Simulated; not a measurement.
{"title": "The residual resistivity of amorphous Ru50Mo50", "composition, at.%": {"Ru": 50.0, "Mo": 50.0}, "series": ["The residual resistivity of amorphous Mo–Ru"], "method": "The Kubo–Greenwood formula, summed by our own script on the levels and velocities of plane-wave PAW DFT in VASP 6.6.1, in r²SCAN, PBEsol and LDA, all on structures that PBEsol relaxed at 400 eV on 2×2×2 k-points. Each method has one self-consistent run on each cell, on 8 other inequivalent k-points, at 400 eV, with a Gaussian smearing of 0.1 eV and the PBE PAW datasets Mo and Ru. The runs have no spin, and no moments were tried. A periodic cell conducts perfectly by itself, so each one's conductivity, as a mean over directions, was summed with an added scattering rate η of 0.1 to 0.5 eV (a Lorentzian's half width), and fitted to 1/(ρ + aη) + cη. The result is the cells' mean ρ, and the extrapolation is our own. The atoms are at rest, so it leaves out phonons, as well as grain boundaries, surfaces, spin–orbit coupling and localisation beyond the cell.", "structures found by": "Three glasses of 140 atoms in a cube were quenched on the learned potential PET-MAD-XS, which has no spin, with every mass set to 40 u. Each random packing was held at 4200 K for 4 ps, cooled to 1260 K at a fixed volume, in 20 ps, and then further at zero pressure. The learned potential PET-MAD relaxed its atoms, and PBEsol then relaxed those and its volume. That is a far faster quench than any real one, and a deposited film may be less dense, differently ordered, partly crystalline or of several phases.", "our tests": "We haven't tested the size of the glass's cell, or the speed of its quench.", "lab check": "This method missed its lab check on glasses. r²SCAN (or PBEsol, for one with moments) was off by a factor of 1.5 on average, where our limit for passing is 1.35, against the measured resistivities of 14 amorphous alloys of transition metals with Si, Al or N. It was too low for 12 of them, and sevenfold too low for the richest in Si. It also put two of Ti with Si in the wrong order, among three pairs that differ only in composition. All were of two elements, only one had N, and none had Cu, Ru, Rh, Ir, B, C, O or two transition metals.", "results": {"r²SCAN": {"the residual resistivity, in µΩ·cm": 106, "the same from each cell alone, µΩ·cm": [106, 102, 109], "the same from η of 0.2 to 0.6 eV, µΩ·cm": 105, "states at the Fermi level, per eV and atom": 0.85}, "PBEsol": {"the residual resistivity, in µΩ·cm": 101, "the same from each cell alone, µΩ·cm": [102, 98.2, 105], "the same from η of 0.2 to 0.6 eV, µΩ·cm": 101, "states at the Fermi level, per eV and atom": 0.91}, "LDA": {"the residual resistivity, in µΩ·cm": 100, "the same from each cell alone, µΩ·cm": [100, 97.3, 103], "the same from η of 0.2 to 0.6 eV, µΩ·cm": 99.5, "states at the Fermi level, per eV and atom": 0.91}}, "the methods' range, as % of their mean": 6, "each element's rough share of the states at the Fermi level within the atoms' spheres, in r²SCAN, %": {"Ru": 53, "Mo": 47}, "the relaxed cells, in PBEsol": {"density, g/cm³": 11.2, "shortest and typical distance from an atom of the first element to the nearest of the second, Å": {"Mo–Mo": [2.39, 2.62], "Mo–Ru": [2.37, 2.53], "Ru–Ru": [2.44, 2.57]}}, "the first cell": {"vectors, Å": [[12.695, 0.0, 0.0], [0.0, 12.695, 0.0], [0.0, 0.0, 12.695]], "atoms, Å": [["Mo", 10.72, 1.48, 4.48], ["Mo", 2.49, 5.92, 6.52], ["Mo", 8.5, 5.32, 4.26], ["Mo", 2.06, 9.27, 1.57], ["Mo", 10.32, 10.54, 11.5], ["Mo", 1.94, 5.2, 10.71], ["Mo", 3.68, 4.63, 4.68], ["Mo", 0.4, 1.96, 8.31], ["Mo", 7.63, 4.37, 7.45], ["Mo", 4.61, 2.03, 5.63], ["Mo", 11.8, 9.23, 4.75], ["Mo", 8.61, 1.93, 8.72], ["Mo", 4.19, 4.02, 7.76], ["Mo", 10.03, 10.74, 6.38], ["Mo", 10.71, 0.76, 7.08], ["Mo", 10.48, 10.94, 8.88], ["Mo", 8.12, 11.92, 7.94], ["Mo", 11.44, 2.53, 0.51], ["Mo", 12.4, 6.31, 11.01], ["Mo", 1.1, 7.75, 5.28], ["Mo", 4.28, 1.77, 10.59], ["Mo", 4.34, 11.05, 0.25], ["Mo", 4.1, 1.22, 8.03], ["Mo", 2.08, 3.07, 6.61], ["Mo", 6.27, 12.38, 1.92], ["Mo", 1.81, 10.07, 3.99], ["Mo", 1.1, 7.36, 8.43], ["Mo", 12.38, 5.98, 6.43], ["Mo", 1.28, 6.9, 0.47], ["Mo", 10.14, 11.28, 3.91], ["Mo", 12.13, 9.13, 7.52], ["Mo", 12.64, 2.89, 3.11], ["Mo", 8.78, 0.8, 0.34], ["Mo", 4.51, 11.64, 10.46], ["Mo", 11.23, 0.82, 9.55], ["Mo", 0.77, 0.17, 3.55], ["Mo", 10.02, 6.19, 2.28], ["Mo", 3.81, 1.3, 1.64], ["Mo", 8.7, 3.79, 0.09], ["Mo", 8.42, 8.99, 0.03], ["Mo", 0.68, 4.31, 0.3], ["Mo", 7.21, 4.8, 2.11], ["Mo", 4.41, 10.68, 2.85], ["Mo", 5.62, 12.02, 6.64], ["Mo", 6.0, 6.63, 3.97], ["Mo", 6.11, 5.5, 9.2], ["Mo", 9.99, 2.6, 10.98], ["Mo", 7.28, 11.41, 12.25], ["Mo", 6.26, 4.26, 5.36], ["Mo", 0.02, 9.36, 12.61], ["Mo", 5.13, 6.27, 6.65], ["Mo", 2.11, 12.65, 9.61], ["Mo", 9.69, 8.3, 10.01], ["Mo", 7.5, 7.24, 10.8], ["Mo", 7.18, 2.19, 11.3], ["Mo", 3.31, 8.56, 7.35], ["Mo", 12.6, 7.98, 2.53], ["Mo", 5.02, 3.38, 0.5], ["Mo", 7.61, 2.4, 4.15], ["Mo", 5.89, 9.02, 6.4], ["Mo", 4.69, 6.91, 11.0], ["Mo", 9.69, 2.94, 2.42], ["Mo", 10.71, 3.87, 8.52], ["Mo", 10.03, 11.14, 1.18], ["Mo", 8.74, 8.51, 4.66], ["Mo", 7.89, 10.46, 2.68], ["Mo", 5.97, 7.02, 0.64], ["Mo", 0.31, 11.97, 0.29], ["Mo", 2.39, 4.04, 2.27], ["Mo", 2.52, 0.03, 6.13], ["Ru", 2.3, 11.83, 1.87], ["Ru", 5.09, 2.79, 3.23], ["Ru", 9.96, 5.74, 10.78], ["Ru", 10.98, 0.32, 12.01], ["Ru", 8.53, 6.35, 0.23], ["Ru", 1.03, 4.73, 4.66], ["Ru", 7.81, 7.61, 2.43], ["Ru", 2.16, 10.51, 11.58], ["Ru", 10.89, 4.29, 4.2], ["Ru", 3.49, 5.75, 0.22], ["Ru", 2.67, 2.97, 12.26], ["Ru", 6.07, 2.82, 9.02], ["Ru", 1.54, 10.27, 6.49], ["Ru", 0.4, 1.31, 5.76], ["Ru", 1.82, 7.97, 10.85], ["Ru", 11.88, 3.43, 6.4], ["Ru", 6.12, 9.51, 1.24], ["Ru", 6.78, 1.68, 6.8], ["Ru", 3.79, 0.12, 4.03], ["Ru", 5.98, 9.06, 3.89], ["Ru", 10.17, 8.9, 2.45], ["Ru", 11.26, 6.55, 8.66], ["Ru", 3.95, 10.41, 5.42], ["Ru", 7.07, 2.22, 1.5], ["Ru", 10.95, 5.04, 0.3], ["Ru", 5.53, 0.67, 12.44], ["Ru", 8.69, 0.33, 5.56], ["Ru", 0.59, 1.38, 11.32], ["Ru", 12.6, 11.47, 10.5], ["Ru", 8.91, 12.66, 10.43], ["Ru", 3.43, 6.37, 8.89], ["Ru", 2.77, 0.33, 12.21], ["Ru", 3.73, 8.58, 12.51], ["Ru", 5.97, 10.5, 8.61], ["Ru", 4.19, 7.93, 2.27], ["Ru", 1.47, 9.96, 9.09], ["Ru", 9.92, 5.41, 6.52], ["Ru", 4.7, 5.26, 2.37], ["Ru", 3.79, 7.74, 4.86], ["Ru", 7.62, 10.68, 5.39], ["Ru", 6.44, 0.33, 9.55], ["Ru", 8.62, 6.6, 8.49], ["Ru", 8.18, 4.27, 10.01], ["Ru", 10.93, 6.94, 4.48], ["Ru", 12.59, 5.47, 2.49], ["Ru", 10.14, 7.98, 6.79], ["Ru", 12.27, 11.66, 5.35], ["Ru", 3.53, 11.18, 7.99], ["Ru", 2.22, 6.56, 3.04], ["Ru", 3.82, 9.22, 9.81], ["Ru", 7.56, 6.85, 6.25], ["Ru", 0.21, 12.02, 7.86], ["Ru", 11.34, 0.54, 2.1], ["Ru", 0.74, 4.72, 8.41], ["Ru", 1.21, 1.59, 1.3], ["Ru", 6.38, 0.1, 4.29], ["Ru", 12.32, 3.59, 10.53], ["Ru", 12.39, 10.68, 2.48], ["Ru", 4.3, 4.31, 10.59], ["Ru", 2.28, 2.83, 9.57], ["Ru", 8.13, 9.18, 7.68], ["Ru", 5.96, 9.31, 11.27], ["Ru", 10.84, 7.76, 12.59], ["Ru", 2.35, 2.27, 4.04], ["Ru", 5.78, 7.95, 8.7], ["Ru", 8.06, 10.19, 10.11], ["Ru", 12.07, 8.82, 10.17], ["Ru", 6.49, 4.92, 11.88], ["Ru", 8.69, 0.45, 2.88], ["Ru", 9.25, 2.89, 6.17]]}, "run_times": ["melting and quenching, on the learned potential PET-MAD-XS, 3 runs (140 atoms): 1,510 to 1,520 s each on 4 vCPUs (AMD EPYC).", "relaxations with the learned potential PET-MAD, and not DFT, 3 runs (140 atoms): 27 to 46 s each on 4 vCPUs (Intel Xeon).", "PBEsol relaxation, in VASP, 8 runs (140 atoms): 641 to 3,494 s each on 32 vCPUs (AMD EPYC, Intel Xeon).", "r²SCAN single point with optical matrix elements, in VASP, 3 runs (140 atoms): 1,596 to 3,290 s each on 32 vCPUs (AMD EPYC).", "PBEsol single point with optical matrix elements, in VASP, 3 runs (140 atoms): 968 to 1,127 s each on 32 vCPUs (AMD EPYC).", "LDA single point with optical matrix elements, in VASP, 3 runs (140 atoms): 1,221 to 1,424 s each on 32 vCPUs (AMD EPYC)."]}